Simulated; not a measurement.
{"formula": "La12YSn3", "space_group": "P4/mmm", "property": "a calculation that gave no result", "of": {"calculation": "a slab", "settings": {"faces": 3, "most_electrons": 2100, "hybrid_electrons": 1200, "states": true, "thickness": 12, "hybrid": false}, "face": "(1 0 1)", "cut": "2 of 2"}, "method": {"name": "a slab, for the crystal as relaxed in r²SCAN", "program": "dft"}, "notes": ["The remaining notes are on the crystal's structure and ground state.", "r²SCAN can give a metal moments that are too large, or that the real one lacks, and can choose the wrong order."], "structure": {"cell": {"a": 5.088, "c": 20.6}, "sites": [["La", "1a", 0, 0, 0], ["La", "1b", 0, 0, 0.5], ["La", "2g", 0, 0, 0.2555], ["La", "4i", 0, 0.5, 0.1324], ["La", "4i", 0, 0.5, 0.3784], ["Y", "1c", 0.5, 0.5, 0], ["Sn", "1d", 0.5, 0.5, 0.5], ["Sn", "2h", 0.5, 0.5, 0.2561]], "relaxed_in": "r²SCAN", "starting_structure": "a calculated one from the Alexandria database"}, "ground_state": {"method": "r²SCAN", "program": "dft", "energy_above_hull_meV_per_atom": 29, "magnetic_order": "antiferromagnetic"}, "notes_on_the_results": {"notes": ["The slab of (1 0 1) gave no values. A run needed more time or memory than it was given."]}, "run_times": {"this_calculation": ["The learned potential PET-OMat, first guess at the structure, which DFT may not use (32 atoms): 8 s on 4 vCPUs (AMD EPYC).", "The learned potential PET-OMat, screening and relaxations of candidate slabs, 3 runs (at most 96 atoms): from 43 s (1 face) to 3.2 min (10 faces) on 16 vCPUs, summing to 5.1 min.", "r²SCAN relaxation in a fixed cell, 2 runs (32 atoms, 64 k-points, spin-polarised, cell with vacuum, 4 steps): 7.8 to 9.7 min each on 16 vCPUs (Intel Xeon).", "r²SCAN relaxation in a fixed cell (96 atoms, 8 k-points, spin-polarised, cell with vacuum, 8 steps): 38 min on 32 vCPUs (Intel Xeon).", "r²SCAN single point, 4 runs (32 atoms, spin-polarised): from 5.9 min (242 k-points) to 20 min (121 k-points, cell with vacuum) on 16 vCPUs (Intel Xeon), summing to 47 min.", "r²SCAN single point (96 atoms, 22 k-points, spin-polarised, cell with vacuum): 20 min on 32 vCPUs (Intel Xeon).", "r²SCAN relaxation in a fixed cell, with its SCF unconverged, 2 runs (96 atoms, 8 k-points, spin-polarised, cell with vacuum): 3.6 to 6.9 h each on 32 vCPUs (Intel Xeon).", "r²SCAN relaxation in a fixed cell, out of memory (96 atoms, 8 k-points, spin-polarised, cell with vacuum): 5 s on 32 vCPUs (Intel Xeon).", "r²SCAN relaxation in a fixed cell, unfinished (96 atoms, 8 k-points, spin-polarised, cell with vacuum): 5.0 h on 32 vCPUs (Intel Xeon).", "Together these used 548 vCPU-hours."]}}